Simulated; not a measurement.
{"material": "amorphous SiO₂/largely crystalline HfO₂ with an oxide layer of 75% Sc and 25% Sm", "family": "dipole layers between amorphous silica and largely crystalline hafnia", "design": {"dopant": "Sm", "codopant": "Sc", "share": 75}, "added_cations_1e14_per_cm2": {"Sc": 5.44, "Sm": 1.81}, "method": "Learned potentials made this structure. NEP89 quenched the two films, and PET-MAD relaxed them, and then, with every mass set to 25 u, melted the middle of the stack at 5000 K, held it at 3200 K for 4.5 ps, cooled it to 1400 K in 9 ps and then to 100 K, and relaxed it. r²SCAN in our DFT code at 500 eV (PAW, Γ point, dipole correction) then relaxed it for up to 12 steps, towards 0.12 eV/Å. Atoms tagged 0 stayed where the potentials put them, and those tagged 2 moved as one body. The undoped stacks' and crystalline oxides' values were calculated beforehand in our DFT code, with the same PAW files. A threshold shift is the vacuum step of a blank, which is the same stack with a layer of HfO₂, less this stack's. The learned potential is poor for open 4f shells, so it melted Y in place of Sm, and only the DFT relaxation tells the two apart. There Sm is trivalent, with its 4f electrons held in the core, so their levels are left out of the gap.", "check_against_measurements": "This method missed its check: for six elements, differences between mean shifts were 0.32 V off, where 0.25 was allowed and predicting no change gives 0.44. That supports a large change's direction, and not its size. The other quantities are unchecked. Measured with Sc alone, in other stacks: −0.05 V for a whole film of its oxide, with fixed charge taken out (Adachi et al., ECS Transactions 11(4), 157, 2007). No measured shift was compared for Sm.", "limits": "There is no silicon channel, gate metal or fixed charge, and the layer was put at the interface by hand. The potentials have no explicit long-range electrostatics. PET-MAD's energies favour large dipoles more than r²SCAN's do, so it probably exaggerates differences between layers. The slab's free faces can set its gap. The melt's height is fixed by an assumed volume for each oxide, which the added thickness mostly repeats.", "note": "This is one small glass. Its step scatters from glass to glass by 0.6 to 1.2 V, depending on the layer, so only the mean of many is a prediction. A state's shares are as our DFT code divides it among the atoms, and another division would give other shares.", "caution": "Some of these results are doubtful; see the notes after them.", "zero_of_the_shifts": "The blank only adds HfO₂ to HfO₂, which should shift nothing, yet its vacuum step lies 0.26 ± 0.05 V from that of the stack with no layer, for an unknown cause. So the zero of these shifts is unsure by about that much, and those from the blank were mostly more negative than the measured ones. This layer's mean shift is negative from the blank and positive from the stack with no layer, so the calculation doesn't show which way it moves a threshold.", "threshold_shift_of_all_cells_V": {"mean": -0.193, "standard_error": 0.064, "cells": 128, "mean_from_the_stack_with_no_layer": 0.072}, "r2SCAN": {"vacuum_step_hafnia_less_silica_eV": 0.568, "slab_gap_eV": 2.348, "highest_filled_state_shares": {"O": 0.94, "Si": 0.0, "Hf": 0.03, "Sc": 0.02, "Sm": 0.0}, "lowest_empty_state_shares": {"O": 0.54, "Si": 0.45, "Hf": 0.0, "Sc": 0.0, "Sm": 0.01}, "threshold_shift_V": -1.938, "largest_force_left_eV_per_angstrom": 0.084, "dopants": {"Sc": {"effective_coordination_number": 4.83, "oxygen_bond_angstrom": 2.059, "share_of_its_oxygens_on_Si": 0.3, "share_of_its_oxygens_on_Hf": 0.81}, "Sm": {"effective_coordination_number": 5.45, "oxygen_bond_angstrom": 2.329, "share_of_its_oxygens_on_Si": 0.42, "share_of_its_oxygens_on_Hf": 0.58}}, "Si_O_Si_bridges": 41, "oxygens_on_one_Si": 13, "O_O_bonds": 0}, "structure_from_the_learned_potentials": {"cell_angstrom": [10.5, 10.5, 29.0], "elements": "O O Si O O O O Si Si O O Si O O O Si O O Si Si Si O O Si O O O Si O O Si Si O O O O O Si Si O O O Si Si O O Si O O Si O O O O O O O O O Si O Si Si O O O O Si Si O O Si Hf O O O Hf Hf O O O Hf O Hf O Hf Hf O O Hf Hf O O O O Hf O O O O Hf Hf O Hf Hf O O O O O O O O O Hf Hf Hf Hf O O O O O Hf O O Hf O O O O Hf O O O Hf Hf O O O Hf O O O O O O Sc Sc O O Sc Sm O Sc Sc O O O O O Sm O Sc", "tags": "10001011101011000110110111110011001110110101000100010101111001010000100011221212111121222222212221121212211211221112122212211111111212221122122111111111111111111111", "positions_angstrom": [[8.392, 0.517, 13.573], [0.514, 7.755, 8.093], [7.578, 5.099, 6.131], [5.448, 2.96, 7.485], [1.171, 2.943, 11.926], [6.96, 9.418, 5.914], [9.751, 4.885, 12.127], [0.231, 3.829, 12.917], [3.009, 0.326, 9.669], [1.35, 4.02, 5.547], [2.411, 2.149, 20.129], [0.034, 3.964, 6.531], [1.719, 0.79, 10.555], [4.242, 10.485, 10.675], [3.249, 5.728, 5.777], [6.077, 6.374, 8.385], [7.47, 6.648, 5.557], [9.865, 6.191, 9.83], [1.652, 1.389, 12.077], [3.808, 7.034, 6.541], [5.551, 3.238, 13.228], [6.783, 3.434, 14.303], [5.039, 7.69, 5.712], [6.597, 3.718, 15.953], [1.34, 9.423, 16.123], [8.776, 7.237, 12.027], [5.584, 1.905, 12.284], [4.961, 4.97, 10.789], [6.71, 7.757, 7.818], [0.316, 5.029, 7.723], [7.966, 0.257, 9.248], [9.745, 1.257, 13.937], [4.504, 6.445, 7.915], [2.979, 3.756, 7.618], [4.205, 3.495, 14.002], [9.694, 2.855, 13.643], [3.548, 5.459, 11.385], [4.164, 3.02, 8.442], [1.824, 5.776, 14.807], [9.63, 8.694, 14.566], [4.05, 3.232, 5.294], [1.994, 6.284, 9.532], [5.555, 2.891, 5.879], [9.99, 6.359, 11.44], [9.461, 0.794, 8.725], [3.743, 1.508, 8.851], [9.966, 0.881, 7.196], [7.835, 10.103, 10.627], [0.534, 10.145, 6.883], [2.902, 4.169, 6.027], [2.411, 9.718, 8.622], [5.942, 6.037, 9.981], [6.595, 4.036, 5.367], [5.895, 4.478, 12.085], [0.008, 2.388, 6.919], [3.15, 1.222, 12.67], [5.367, 9.884, 12.881], [3.353, 7.954, 11.525], [1.009, 6.819, 11.825], [0.559, 6.25, 8.734], [9.084, 4.483, 5.965], [4.585, 0.606, 12.155], [1.488, 8.949, 7.537], [4.636, 3.754, 9.793], [8.576, 0.774, 6.385], [6.12, 1.372, 5.704], [6.996, 5.216, 7.666], [7.029, 0.372, 6.64], [2.5, 6.694, 11.063], [2.605, 8.134, 6.651], [6.599, 0.377, 8.264], [6.583, 7.89, 6.194], [9.078, 7.013, 15.932], [2.557, 0.298, 17.886], [6.452, 5.569, 23.698], [1.533, 0.321, 21.892], [4.454, 4.014, 19.535], [2.644, 9.068, 22.174], [4.86, 7.843, 15.415], [9.309, 3.819, 21.693], [6.522, 3.813, 18.959], [1.399, 9.009, 18.194], [10.345, 3.291, 18.512], [1.354, 4.079, 19.601], [4.009, 2.071, 23.662], [3.699, 0.538, 19.54], [0.057, 0.317, 23.279], [4.063, 0.321, 21.698], [9.258, 2.07, 23.653], [2.646, 2.07, 22.182], [7.894, 5.568, 22.17], [9.256, 5.573, 23.649], [6.453, 9.064, 23.698], [10.408, 0.258, 18.056], [1.2, 2.069, 23.706], [5.308, 0.315, 23.283], [4.06, 3.818, 21.698], [8.051, 8.916, 19.989], [0.166, 8.924, 19.843], [6.779, 3.816, 21.891], [4.372, 6.518, 16.791], [5.307, 7.316, 23.276], [0.241, 5.72, 19.577], [5.307, 3.817, 23.284], [7.895, 2.068, 22.175], [8.07, 5.732, 20.105], [4.828, 5.724, 18.63], [1.53, 3.819, 21.892], [2.874, 9.472, 13.988], [9.987, 8.205, 17.56], [9.307, 7.317, 21.687], [6.78, 0.317, 21.888], [2.87, 5.41, 20.143], [8.074, 1.784, 19.837], [6.062, 9.365, 16.953], [0.055, 3.818, 23.281], [8.473, 4.341, 18.698], [2.644, 5.57, 22.176], [1.199, 5.571, 23.7], [9.311, 0.322, 21.691], [10.079, 1.123, 15.52], [4.058, 7.316, 21.692], [6.452, 2.065, 23.702], [6.56, 1.79, 18.389], [8.72, 6.023, 17.678], [7.785, 0.176, 17.648], [9.12, 0.004, 19.564], [5.014, 10.492, 15.8], [2.93, 9.149, 19.974], [5.159, 8.014, 18.053], [2.639, 7.42, 17.887], [0.055, 7.318, 23.273], [5.388, 0.086, 18.523], [1.526, 7.319, 21.881], [4.01, 9.066, 23.648], [7.894, 9.067, 22.168], [4.288, 8.14, 13.434], [1.225, 4.545, 13.954], [6.778, 7.318, 21.881], [1.201, 9.065, 23.698], [9.42, 7.237, 19.488], [9.259, 9.069, 23.643], [4.008, 5.571, 23.653], [2.839, 5.26, 15.952], [2.86, 3.651, 18.165], [5.025, 2.087, 19.726], [2.478, 1.966, 15.67], [7.424, 5.866, 12.982], [3.87, 7.307, 19.541], [5.571, 2.576, 16.626], [0.534, 0.654, 13.026], [3.1, 0.067, 15.665], [0.927, 1.907, 17.157], [5.622, 5.027, 16.078], [9.341, 9.9, 16.38], [3.757, 3.402, 15.934], [7.692, 8.518, 16.114], [7.933, 3.458, 16.834], [6.226, 7.401, 13.008], [2.624, 6.898, 13.963], [0.568, 6.627, 15.378], [7.674, 9.18, 12.817], [8.198, 5.82, 14.684], [1.135, 8.487, 14.409]]}, "structure_after_r2SCAN": {"cell_angstrom": [10.5, 10.5, 29.0], "elements": "O O Si O O O O Si Si O O Si O O O Si O O Si Si Si O O Si O O O Si O O Si Si O O O O O Si Si O O O Si Si O O Si O O Si O O O O O O O O O Si O Si Si O O O O Si Si O O Si Hf O O O Hf Hf O O O Hf O Hf O Hf Hf O O Hf Hf O O O O Hf O O O O Hf Hf O Hf Hf O O O O O O O O O Hf Hf Hf Hf O O O O O Hf O O Hf O O O O Hf O O O Hf Hf O O O Hf O O O O O O Sc Sc O O Sc Sm O Sc Sc O O O O O Sm O Sc", "tags": "10001011101011000110110111110011001110110101000100010101111001010000100011221212111121222222212221121212211211221112122212211111111212221122122111111111111111111111", "positions_angstrom": [[8.312, 0.52, 13.464], [0.514, 7.755, 8.093], [7.578, 5.099, 6.131], [5.448, 2.96, 7.485], [1.223, 2.875, 11.888], [6.96, 9.418, 5.914], [9.791, 4.759, 11.954], [0.226, 3.745, 12.824], [3.025, 0.308, 9.665], [1.35, 4.02, 5.547], [2.198, 2.099, 19.954], [0.034, 3.964, 6.531], [1.724, 0.733, 10.536], [4.268, 10.438, 10.632], [3.249, 5.728, 5.777], [6.077, 6.374, 8.385], [7.47, 6.648, 5.557], [9.822, 6.2, 9.769], [1.654, 1.312, 12.059], [3.808, 7.034, 6.541], [5.498, 3.168, 13.129], [6.725, 3.425, 14.19], [5.039, 7.69, 5.712], [6.506, 3.681, 15.845], [1.202, 9.38, 16.0], [8.688, 7.065, 11.993], [5.575, 1.81, 12.236], [4.93, 4.988, 10.77], [6.71, 7.757, 7.818], [0.316, 5.029, 7.723], [7.972, 0.236, 9.257], [9.682, 1.212, 13.826], [4.504, 6.445, 7.915], [2.979, 3.756, 7.618], [4.138, 3.457, 13.856], [9.643, 2.798, 13.504], [3.532, 5.48, 11.386], [4.164, 3.02, 8.442], [1.731, 5.735, 14.724], [9.546, 8.646, 14.413], [4.05, 3.232, 5.294], [1.984, 6.234, 9.513], [5.555, 2.891, 5.879], [9.937, 6.278, 11.385], [9.461, 0.794, 8.725], [3.743, 1.508, 8.851], [9.966, 0.881, 7.196], [7.857, 10.04, 10.609], [0.534, 10.145, 6.883], [2.902, 4.169, 6.027], [2.411, 9.718, 8.622], [5.932, 6.04, 9.972], [6.595, 4.036, 5.367], [5.864, 4.384, 11.985], [0.008, 2.388, 6.919], [3.146, 1.115, 12.65], [5.312, 9.776, 12.864], [3.27, 7.975, 11.433], [0.94, 6.79, 11.767], [0.559, 6.25, 8.734], [9.084, 4.483, 5.965], [4.579, 0.512, 12.134], [1.488, 8.949, 7.537], [4.596, 3.784, 9.768], [8.576, 0.774, 6.385], [6.12, 1.372, 5.704], [6.996, 5.216, 7.666], [7.029, 0.372, 6.64], [2.449, 6.684, 11.044], [2.605, 8.134, 6.651], [6.599, 0.377, 8.264], [6.583, 7.89, 6.194], [8.982, 6.967, 15.851], [2.452, 0.234, 17.734], [6.211, 5.55, 23.538], [1.292, 0.302, 21.732], [4.265, 3.974, 19.404], [2.403, 9.049, 22.014], [4.76, 7.81, 15.332], [9.069, 3.8, 21.534], [6.328, 3.767, 18.799], [1.251, 8.971, 18.08], [10.161, 3.292, 18.428], [1.166, 4.079, 19.479], [3.769, 2.052, 23.502], [3.548, 0.498, 19.404], [-0.183, 0.299, 23.119], [3.822, 0.303, 21.538], [9.018, 2.052, 23.493], [2.406, 2.052, 22.023], [7.653, 5.549, 22.01], [9.016, 5.555, 23.489], [6.213, 9.045, 23.538], [10.277, 0.203, 17.932], [0.96, 2.05, 23.546], [5.068, 0.296, 23.123], [3.82, 3.799, 21.539], [7.842, 8.899, 19.818], [-0.031, 8.892, 19.71], [6.538, 3.797, 21.731], [4.268, 6.475, 16.697], [5.066, 7.297, 23.116], [0.039, 5.706, 19.497], [5.067, 3.798, 23.124], [7.655, 2.049, 22.016], [7.83, 5.728, 19.947], [4.666, 5.683, 18.517], [1.289, 3.8, 21.733], [2.785, 9.383, 13.897], [9.836, 8.174, 17.419], [9.067, 7.299, 21.527], [6.539, 0.298, 21.729], [2.679, 5.402, 19.978], [7.897, 1.771, 19.676], [5.964, 9.313, 16.845], [-0.186, 3.8, 23.122], [8.287, 4.297, 18.614], [2.403, 5.552, 22.016], [0.959, 5.552, 23.54], [9.071, 0.304, 21.531], [9.992, 1.078, 15.403], [3.817, 7.297, 21.532], [6.212, 2.046, 23.542], [6.39, 1.743, 18.252], [8.571, 5.984, 17.566], [7.655, 0.123, 17.506], [8.946, -0.036, 19.417], [4.919, 10.446, 15.712], [2.724, 9.113, 19.817], [5.063, 7.958, 17.943], [2.517, 7.398, 17.732], [-0.186, 7.299, 23.114], [5.259, 0.024, 18.429], [1.286, 7.3, 21.722], [3.769, 9.048, 23.489], [7.653, 9.048, 22.008], [4.215, 8.049, 13.371], [1.145, 4.478, 13.908], [6.537, 7.299, 21.721], [0.961, 9.046, 23.538], [9.21, 7.208, 19.355], [9.018, 9.05, 23.484], [3.768, 5.552, 23.494], [2.75, 5.218, 15.853], [2.701, 3.604, 18.011], [4.84, 2.058, 19.573], [2.43, 1.907, 15.502], [7.333, 5.701, 12.957], [3.72, 7.285, 19.412], [5.476, 2.513, 16.449], [0.492, 0.595, 12.957], [2.999, -0.003, 15.57], [0.855, 1.911, 17.071], [5.516, 4.974, 15.968], [9.232, 9.876, 16.25], [3.668, 3.359, 15.794], [7.58, 8.49, 15.88], [7.825, 3.417, 16.734], [6.086, 7.189, 12.951], [2.542, 6.813, 13.843], [0.475, 6.588, 15.28], [7.662, 9.023, 12.916], [8.164, 5.716, 14.623], [1.049, 8.436, 14.295]]}, "notes_on_the_results": {"known_limit": "Where our DFT code holds a lanthanide's 4f shell in the core, it uses pslibrary's PAW files with an added f projector. That projector was set by agreement with VASP, so a repeat in VASP isn't wholly independent. "}, "run_times": ["melt and quench of 2 cells with the learned potential PET-MAD, 64 runs (164 atoms): 2,531 to 5,647 s each on 4 vCPUs (AMD EPYC, Intel Xeon).", "r²SCAN relaxation in our DFT code, 128 runs (164 atoms): 131 to 772 s each on 16 vCPUs (AMD EPYC, Intel Xeon).", "HSE06 single point in our DFT code, 4 runs (164 atoms): 539 to 1,003 s each on 16 vCPUs (AMD EPYC, Intel Xeon)."]}